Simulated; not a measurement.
{"reaction": "HfEt4 + NH3 → HfEt3(NH2) + C2H6", "what": "Exchange of Et in tetraethylhafnium with NH3, in the gas", "ligands": {"Et": "ethyl", "NH2": "amido"}, "about": "Each species is calculated as one uncharged molecule in vacuum, in its lowest form found, whatever its form in a real solid, liquid or vapour. Molecules are chosen to fill series, and some have never been made.", "series": ["Exchange of Et in MEt4 with NH3, in the gas", "Exchange of X in HfX4 with NH3, in the gas", "Exchange of Et in HfEt4 with a co-reactant, in the gas"], "method": {"program": "The DFT code, in Gaussian basis sets, with all electrons and scalar relativity (X2C).", "structures": "Shapes, conformers and spins were searched with the learned potential OrbMol-v2. The lowest few of each spin were then relaxed in PBE0-D3(BJ), which also gave the harmonic vibrations. That used x2c-TZVPPall on C and H, and the energies' basis on other atoms.", "energies": "Single points on those structures, each with a search for lower electronic states, in x2c-TZVPPall (quadruple zeta from K on) with added diffuse functions, and with no counterpoise correction. Open shells are unrestricted, and so is a singlet where that lowers it. Each species has the spin that is lowest in ωB97M-V, which is the main method. ωB97M(2) is a double hybrid.", "CCSD(T)": "On restricted Hartree–Fock orbitals, in x2c-TZVPPall, plus MP2's change on going to x2c-QZVPPall with added diffuse functions. Hf to Hg instead have cc-pwCVTZ-PP and cc-pwCVQZ-PP, with core potentials. The valence is correlated, with any shells just under it, and the rest is frozen. It isn't extrapolated to a complete basis.", "thermal_terms": "An ideal gas at 1 bar, of rigid rotors with PBE0-D3(BJ)'s unscaled harmonic vibrations. The entropy of modes under about 100 cm⁻¹ is damped by Grimme's formula. Only one conformer counts, so entropies and free energies of floppy molecules are rough. All the methods share these terms, and the spin–orbit shift.", "charges_and_bond_orders": "Intrinsic charges and spin populations come from the DFT code's own form of intrinsic atomic orbitals, and bond orders are Wiberg–Mayer indices in similar orbitals.", "spin_orbit_coupling": "Its shift is that of self-consistent two-component PBE0, in a triple-zeta basis with spin–orbit core potentials on heavy atoms. A light degenerate radical has its first-order lowering instead, and a free F, Cl or Br atom has its hydride's shift plus that lowering (an atom's from the DFT code's built-in PBE atom)."}, "check_against_measurements": "This reaction counts as unchecked, as the check had too few cases like it. On 30 measured exchange enthalpies (nearly all the mean, per ligand, of replacing all of a centre's halides, methyls or hydrides with HF or water), ωB97M-V is off by a mean of 5 kJ/mol (11%), and passes the marks that were set beforehand.", "check_of_the_search": "Of 139 random reactions that were searched again, with 2.5 times the effort and other random starts, 0 of 263 species and 2 of 32 saddles came out over 4 kJ/mol lower. The largest fall in a barrier was 41 kJ/mol (13%). The reaction enthalpies moved by a mean of 0.1 kJ/mol (0.04%). That leaves out 1 whose repeat hadn't ended.", "products_less_reactants": {"enthalpy_at_298_K_kJ_per_mol": {"ωB97M-V": -126.4, "PBE0-D3(BJ)": -121.9, "r²SCAN-D4": -125.8, "ωB97M(2)": -127.1, "CCSD(T)": -129.9}, "agreement": "The 5 values agree on its sign. They span 8 kJ/mol, or 6% of ωB97M-V's.", "its_parts_kJ_per_mol": {"ωB97M-V electronic energy": -127.9, "spin–orbit shift": 0.3, "PBE0-D3(BJ) zero-point energy": 4.1, "heating to 298 K": -2.8}, "PBE0-D3(BJ)_entropy_at_298_K_J_per_mol_K": 8, "ωB97M-V_Gibbs_energy_at_1_bar_kJ_per_mol": {"298 K": -129, "500 K": -132, "700 K": -136}, "D3(BJ)_dispersion's_part_of_PBE0's_value_kJ_per_mol": 4.1}, "barrier": {"path": "One step, in the reactant's spin, in which one molecule of the co-reactant binds to the centre, and passes a hydrogen to the leaving ligand's donor atom. No other mechanism was searched, and one may be faster. Any complex of the two reactants isn't calculated here. Where a Lewis acid meets a base such as NH3 or H2O, the barrier from their complex can be higher by 100 kJ/mol or more.", "search": "It's the lowest found in 40 tries with the learned potential OrbMol-v2, refined in PBE0-D3(BJ). Only the potential's own saddle, which lies close by, was followed downhill to both sides.", "check_against_measurements": "This kind of step is unchecked, as the check had no such case. A check on 9 measured activation energies (of β-hydride elimination from alkyls of B, Al and Ga, and of the decay of SiH4, Si2H6 and GeH4) missed its marks, as only 5 gave a saddle in PBE0. With ωB97M-V added for such saddles, 9 of the same cases give one, and ωB97M-V is off by a mean of 10 kJ/mol (6.3%), and most on Si2H6, whose saddle lies under its products. Its changes between like molecules are 83% off, and too few are clear for a verdict.", "from_the_separate_reactants_to_the_saddle_without_tunnelling": {"enthalpy_at_298_K_kJ_per_mol": {"ωB97M-V": 23.2, "PBE0-D3(BJ)": 16.1, "r²SCAN-D4": 13.2, "ωB97M(2)": 22.1, "CCSD(T)": 20.5}, "agreement": "The 5 values agree on its sign. They span 10 kJ/mol, or 43% of ωB97M-V's.", "its_parts_kJ_per_mol": {"ωB97M-V electronic energy": 29.5, "spin–orbit shift": 0.7, "PBE0-D3(BJ) zero-point energy": -0.9, "heating to 298 K": -6.1}, "PBE0-D3(BJ)_entropy_at_298_K_J_per_mol_K": -171, "ωB97M-V_Gibbs_energy_at_1_bar_kJ_per_mol": {"298 K": 74, "500 K": 108, "700 K": 140}, "D3(BJ)_dispersion's_part_of_PBE0's_value_kJ_per_mol": -14.8}, "saddle_in_PBE0-D3(BJ)": {"imaginary_wavenumber_cm⁻¹": 1318, "breaking": [{"bond": "N–H", "length_Å": 1.295, "order": 0.43}, {"bond": "Hf–C", "length_Å": 2.474, "order": 0.38}], "forming": [{"bond": "C–H", "length_Å": 1.44, "order": 0.38}, {"bond": "Hf–N", "length_Å": 2.218, "order": 0.54}], "moving_hydrogen's_intrinsic_charge_e": 0.26, "centre's_intrinsic_charge_e": 1.48, "atoms_Å": "Hf 0.000 0.000 0.000; C -2.708 -0.026 1.289; C -2.189 1.087 0.382; H -3.190 -0.822 0.715; H -1.914 -0.503 1.880; H -3.440 0.329 2.020; H -1.776 1.914 0.962; H -3.029 1.517 -0.178; C 0.957 2.784 1.414; C 0.662 1.311 1.670; H 1.313 3.315 2.303; H 1.721 2.906 0.642; H 0.067 3.317 1.066; H -0.054 1.207 2.499; H 1.578 0.805 2.020; C 2.230 -0.563 -2.188; C 1.850 0.469 -1.126; H 1.438 -0.684 -2.932; H 3.143 -0.298 -2.731; H 2.403 -1.550 -1.748; H 2.668 0.583 -0.402; H 1.733 1.461 -1.587; C -0.664 -3.071 -0.066; C 0.217 -2.084 0.703; H -0.511 -4.110 0.244; H -1.729 -2.860 0.075; H -0.469 -3.035 -1.142; H 1.278 -2.335 0.551; H 0.045 -2.177 1.782; N -1.122 0.113 -1.910; H -1.737 0.686 -0.925; H -0.883 0.740 -2.665; H -1.644 -0.668 -2.283"}}, "rates": {"method": "Transition-state theory for this one path, with no tunnelling or recrossing, for a free precursor molecule in 100 Pa of the co-reactant. It's capped where the step or its reverse would outrun the collisions of hard spheres 5 Å across. Where the two bind by over about 90 kJ/mol, most of the precursor can be held as their complex, and reacts more slowly than this. It's the forward rate alone, in the high-pressure limit, so a small molecule at a reactor's pressure can be far slower, and a surface far faster. The rates aren't checked against measurements, and an error of 10 kJ/mol changes one 8-fold at 300 °C. The methods share their entropies, whose error can be tenfold too, and isn't in the spread.", "200 °C": {"log10_of_the_rate_per_s": {"ωB97M-V": -1.4, "PBE0-D3(BJ)": -0.6, "r²SCAN-D4": -0.3, "ωB97M(2)": -1.3, "CCSD(T)": -1.1}, "spread_across_methods_in_powers_of_ten": 1.1, "in_ωB97M-V": {"set_by": "the saddle", "ΔH_kJ_per_mol": 24, "log10_of_the_prefactor_of_exp(−ΔH/RT)_per_s": 1.2}}, "300 °C": {"log10_of_the_rate_per_s": {"ωB97M-V": -0.8, "PBE0-D3(BJ)": -0.2, "r²SCAN-D4": 0.1, "ωB97M(2)": -0.7, "CCSD(T)": -0.6}, "spread_across_methods_in_powers_of_ten": 0.9, "in_ωB97M-V": {"set_by": "the saddle", "ΔH_kJ_per_mol": 25, "log10_of_the_prefactor_of_exp(−ΔH/RT)_per_s": 1.4}}, "400 °C": {"log10_of_the_rate_per_s": {"ωB97M-V": -0.4, "PBE0-D3(BJ)": 0.2, "r²SCAN-D4": 0.4, "ωB97M(2)": -0.3, "CCSD(T)": -0.1}, "spread_across_methods_in_powers_of_ten": 0.8, "in_ωB97M-V": {"set_by": "the saddle", "ΔH_kJ_per_mol": 26, "log10_of_the_prefactor_of_exp(−ΔH/RT)_per_s": 1.6}}}, "species": [{"species": "HfEt4", "name": "tetraethylhafnium", "formula": "C8H20Hf", "spin": "singlet", "starts_relaxed": {"by the learned potential": 32, "by DFT, until clearly higher": 3}, "in_PBE0-D3(BJ)": {"bonds_to_the_centre": [{"ligand": "Et", "count": 4, "distances_Å": {"Hf–C": 2.208}, "bond_order": 0.85, "relaxed_force_constant_N_per_m": 187, "ligand's_intrinsic_charge_e": -0.38}], "angles_degrees": {"C–Hf–C": [108, 109, 110, 111]}, "centre's_charge_e": {"intrinsic": 1.51, "Bader": 2.26}, "dipole_moment_D": 0.0, "highest_filled_level_eV": -6.73, "orbital_gap_eV": 6.16, "zero_point_energy_kJ_per_mol": 661.3, "entropy_at_298_K_J_per_mol_K": 564, "strongest_harmonic_infrared_bands_[cm⁻¹,km/mol]": [[431, 72], [906, 58], [3020, 193], [3076, 138], [3092, 130]], "atoms_Å": "Hf 0.000 0.000 0.000; C -2.874 0.414 1.051; C -2.025 0.868 -0.140; H -3.021 -0.670 1.054; H -2.407 0.672 2.007; H -3.870 0.867 1.061; H -1.942 1.964 -0.147; H -2.515 0.599 -1.084; C 0.539 2.302 2.158; C 1.074 0.955 1.670; H 1.118 2.711 2.992; H 0.557 3.054 1.364; H -0.497 2.229 2.498; H 1.079 0.227 2.497; H 2.128 1.055 1.370; C 1.963 -0.850 -2.378; C 1.110 0.316 -1.877; H 1.363 -1.747 -2.556; H 2.480 -0.624 -3.317; H 2.734 -1.127 -1.653; H 1.736 1.210 -1.743; H 0.366 0.597 -2.639; C -1.176 -2.774 -0.673; C -0.211 -2.169 0.351; H -1.271 -3.860 -0.579; H -2.184 -2.360 -0.575; H -0.853 -2.580 -1.702; H 0.777 -2.643 0.264; H -0.555 -2.380 1.372"}}, {"species": "NH3", "name": "ammonia", "formula": "H3N", "smiles": "N", "spin": "singlet"}, {"species": "HfEt3(NH2)", "name": "amidotriethylhafnium", "formula": "C6H17HfN", "spin": "singlet", "starts_relaxed": {"by the learned potential": 36, "by DFT, until clearly higher": 3}, "in_PBE0-D3(BJ)": {"bonds_to_the_centre": [{"ligand": "Et", "count": 3, "distances_Å": {"Hf–C": 2.211}, "bond_order": 0.84, "relaxed_force_constant_N_per_m": 184, "ligand's_intrinsic_charge_e": -0.39}, {"ligand": "NH2", "count": 1, "distances_Å": {"Hf–N": 2.016}, "bond_order": 1.11, "relaxed_force_constant_N_per_m": 322, "ligand's_intrinsic_charge_e": -0.32}], "angles_degrees": {"C–Hf–C": [106, 108, 110], "C–Hf–N": [109, 112]}, "centre's_charge_e": {"intrinsic": 1.5, "Bader": 2.33}, "dipole_moment_D": 1.25, "highest_filled_level_eV": -6.56, "orbital_gap_eV": 6.2, "zero_point_energy_kJ_per_mol": 559.9, "entropy_at_298_K_J_per_mol_K": 537, "strongest_harmonic_infrared_bands_[cm⁻¹,km/mol]": [[432, 103], [626, 108], [3021, 142], [3075, 119], [3095, 86]], "atoms_Å": "Hf 0.000 0.000 0.000; C -1.817 0.496 -2.571; C -0.443 -0.041 -2.166; H -2.626 -0.041 -2.066; H -1.929 1.553 -2.315; H -2.007 0.407 -3.646; H 0.347 0.494 -2.712; H -0.346 -1.093 -2.478; C -2.298 -2.108 0.345; C -0.972 -1.717 1.004; H -2.154 -2.449 -0.684; H -2.996 -1.266 0.306; H -2.814 -2.915 0.876; H -1.145 -1.426 2.051; H -0.299 -2.583 1.049; C -2.439 1.693 1.055; C -0.927 1.822 0.854; H -2.683 0.934 1.803; H -2.954 1.405 0.133; H -2.903 2.627 1.388; H -0.713 2.637 0.145; H -0.443 2.124 1.790; N 1.984 0.050 0.353; H 2.704 0.283 -0.316; H 2.433 -0.180 1.230"}}, {"species": "C2H6", "name": "ethane", "formula": "C2H6", "smiles": "CC", "spin": "singlet"}], "run_times": ["search over shapes, conformers and spins, with the learned potential OrbMol-v2, 4 runs (4 to 29 atoms): 11 to 244 s each on 4 vCPUs (AMD EPYC, Intel Xeon).", "PBE0-D3(BJ) relaxations and vibrations, in the DFT code, 2 runs (25 to 29 atoms): 495 to 539 s each on 16 vCPUs (AMD EPYC).", "single points in four functionals, with PBE0's charges and bond orders, in the DFT code, 3 runs (25 to 33 atoms): 92 to 164 s each on 16 vCPUs (AMD EPYC).", "PBE0-D3(BJ) relaxations and vibrations, in the DFT code, 2 runs (4 to 8 atoms): 7 to 12 s each on 4 vCPUs (AMD EPYC).", "single points in four functionals, with PBE0's charges and bond orders, in the DFT code, 2 runs (4 to 8 atoms): 15 to 19 s each on 4 vCPUs (AMD EPYC).", "PBE0 single points without and with spin–orbit coupling, in the DFT code, 2 runs (25 to 29 atoms): 20 to 25 s each on 8 vCPUs (AMD EPYC).", "CCSD(T) in a triple-zeta basis, and MP2 in a quadruple-zeta one, in the DFT code, 3 runs (25 to 33 atoms): 31 to 67 s each on one H200.", "PBE0 single points without and with spin–orbit coupling, in the DFT code, 2 runs (4 to 8 atoms): 3 to 5 s each on 4 vCPUs (AMD EPYC).", "CCSD(T) in a triple-zeta basis, and MP2 in a quadruple-zeta one, in the DFT code, 2 runs (4 to 8 atoms): 3 to 8 s each on 4 vCPUs (AMD EPYC).", "search for the saddle point, with the learned potential OrbMol-v2 (33 atoms): 1,253 s on 4 vCPUs (AMD EPYC).", "PBE0-D3(BJ) saddle search and vibrations, in the DFT code (33 atoms): 268 s on 16 vCPUs (AMD EPYC).", "PBE0 single points without and with spin–orbit coupling, in the DFT code (33 atoms): 24 s on 16 vCPUs (AMD EPYC)."]}